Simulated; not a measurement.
{"formula": "TiNi7", "space_group": "Fm-3m", "property": "optical response and colour of a metal", "method": {"name": "r²SCAN", "program": "dft", "known_error": "In our tests on 21 metals, its reflectance near 633 nm missed the measured one by 4 percentage points in the median, but by 19 to 28 in copper, TiN and AuAl₂, and in an earlier test by 38 in VN."}, "notes": ["The spectrum is that of independent particles, without local fields or spin–orbit coupling. The free electrons' damping isn't calculated, but taken as 0.1 eV. The transitions between bands are smeared by 0.1 eV, and their lifetimes, which would smooth peaks and dips, are left out.", "A reflectance is a flat surface's at normal incidence, and the colour is that of its mirror reflection in daylight. They and ε are means over polarisations. The film is free-standing and has that mean ε, and the sunlight is AM1.5G. The sphere is far smaller than the wavelength, and a value for a range is a mean over photon energy.", "These are the figures of the magnetic order that is given, and can change much with that order. The plasma energy and colour can be far off if the moments are false.", "The lowest plasmon is taken as the first energy at which ε₁ rises through zero with an ε₂ under 2, or under 5 if that zero is sharp. The strongest peak of energy loss can lie far higher. Over 8 eV ε₁ often grazes zero, so the plasmon can be many eV wide, and another zero could have counted. Its energy hasn't been tested against measurement.", "The remaining notes are on the crystal's structure and ground state.", "r²SCAN can give a metal moments that are too large, or that the real one lacks, and can choose the wrong order."], "values": {"unscreened_plasma_energy_of_free_electrons_eV": 3.69, "lowest_plasmon_eV": 10.75, "interband_onset_eV": null, "reflectance_percent": {"450 nm": 62, "550 nm": 63, "633 nm": 65, "650 nm": 65}, "permittivity_at_633_nm": {"ε1": -8.2, "ε2": 28}, "interband_ε2": {"0.5 eV": 79, "0.75 eV": 67, "1 eV": 63, "1.25 eV": 57, "1.5 eV": 39, "2 eV": 27, "3 eV": 18, "5 eV": 7.2}, "plasmonic_quality_−ε1/ε2_at_633_nm": 0.29, "colour_CIELAB": {"L*": 83, "a*": -1, "b*": 0, "C*": 1}, "sunlight_absorbed_by_an_opaque_piece_percent": 33, "daylight_through_a_10_nm_film_percent": 15, "absorption_of_a_small_sphere_in_water_um2_per_um3": {"400 to 700 nm": 11, "700 to 1350 nm": 3.2}, "mean_interband_ε2_from_800_to_2500_nm": 60}, "structure": {"cell": {"a": 7.057}, "sites": [["Ti", "4a", 0, 0, 0], ["Ni", "4b", 0.5, 0.5, 0.5], ["Ni", "24d", 0, 0.25, 0.25]], "relaxed_in": "r²SCAN", "starting_structure": "a calculated one from the Alexandria database"}, "ground_state": {"method": "r²SCAN", "program": "dft", "energy_above_hull_meV_per_atom": 79, "magnetic_order": "ferromagnetic"}, "notes_on_the_results": {"notes": ["The mean ε₁ first rises through zero at 0.72 eV, but with an ε₂ of 71 that is too damped to count as a plasmon. The lowest zero that is sharp, or has little loss, is the plasmon at 10.75 eV.", "Up to 8 eV, the mean ε₂ of the transitions between bands has a local peak of 7.9 at 5.2 eV. It is already over 1 at 0.3 eV, the lowest energy that is looked at, so no onset is given. A clear window, in which it stays under 1 just above the plasmon, is looked for only where the plasmon lies under 5 eV.", "The absorption of a small sphere of it in water has no strong, clear peak between 0.5 and 5 eV, but rises to 73 μm² per μm³ by 5 eV. The sphere's plasmon needs ε₁ near −3.5 and a small ε₂."]}, "run_times": {"this_property": ["r²SCAN single point with independent-particle optics (8 atoms, 1,024 k-points, 142 bands, k·p interpolation between the k-points, spin-polarised): 69 s on 4 vCPUs (AMD EPYC)."]}}